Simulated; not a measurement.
{"formula": "NaNdFeWO6", "space_group": "P2_1", "property": "electric field gradients and quadrupole couplings", "method": {"name": "r²SCAN+U (U = 2.5 eV on Fe and 3 eV on W)", "program": "our DFT code", "known_error": "In our tests on 74 crystals, none a known magnet or with a U, 83 quadrupole couplings lay typically 10% from the measured ones, but small ones can be far off, and in four salts with nearly degenerate d orbitals Fe's Mössbauer splittings were mostly 1.6 to 3 times too large."}, "notes": ["The gradients are for atoms at rest. Vzz is the tensor's principal value of largest size. A coupling is the size of eQVzz/h, for the isotope's tabulated quadrupole moment Q (Stone, IAEA, INDC(NDS)-0833, 2021). A site's number counts its element's sites in the structure's order.", "Spin–orbit coupling is left out, which can move the gradients at and beside W. In our tests it moved some heavy elements' by next to nothing, and Bi's in Bi₂Se₃ by over half.", "We haven't compared a gradient at W with measurement, so the known error doesn't cover it.", "The gradients are those of the magnetic state, whose order, uneven filling of the orbitals or slight distortion can give a site a gradient or an asymmetry that the structure's symmetry forbids. Where it makes a site's atoms differ, the largest is given. An NQR line leaves out the hyperfine field of that order, which would split it.", "Any hyperfine field from the 4f moments of Nd is left out.", "The remaining notes are on the crystal's structure and ground state.", "Nd is calculated as trivalent, with its 4f electrons held in the core, so their moment and levels are left out. Its PAW file is pslibrary's, regenerated with an added f projector that was set by agreement with VASP.", "The ground state's band edges weren't searched for again with spin–orbit coupling, so its gap with that may be too wide. VASP's runs for spin–orbit coupling didn't start from the ground state's filling of the orbitals, and with a U they may have ended in others.", "In our tests on oxides, the gap in r²SCAN with a U missed measured ones by 0.5 eV on average, and was about as often too wide as too narrow.", "With spin–orbit coupling a gap in r²SCAN+U is usually too narrow, so it needn't be nearer the real one than the gap without.", "The ground state's values with spin–orbit coupling are our DFT code's without it, plus the changes that VASP finds in r²SCAN+U, since our DFT code can't add it with our PAW files that hold 4f electrons in the core.", "r²SCAN+U can choose the wrong magnetic order, or give one to a crystal that really has none."], "caution": "The crystal's structure or ground state is in some doubt; see the notes after the results.", "values": {"sites": {"Na": {"Vzz_1e21_V_per_m2": -0.66, "asymmetry": 0.79, "Vzz_axis": "at 45° to its shortest bond (to O)", "isotope": "23Na", "quadrupole_coupling_size_MHz": 1.65, "highest_NQR_line_MHz": 0.905}, "Nd": {"Vzz_1e21_V_per_m2": null}, "Fe": {"Vzz_1e21_V_per_m2": 16.2, "asymmetry": 0.02}, "W": {"Vzz_1e21_V_per_m2": 14.7, "asymmetry": 0.11}, "O1": {"Vzz_1e21_V_per_m2": 1.85, "asymmetry": 0.07, "isotope": "17O", "quadrupole_coupling_size_MHz": 1.15, "highest_NQR_line_MHz": 0.343}, "O2": {"Vzz_1e21_V_per_m2": 2.66, "asymmetry": 0.69, "isotope": "17O", "quadrupole_coupling_size_MHz": 1.65, "highest_NQR_line_MHz": 0.458}, "O3": {"Vzz_1e21_V_per_m2": 3.68, "asymmetry": 0.34, "isotope": "17O", "quadrupole_coupling_size_MHz": 2.28, "highest_NQR_line_MHz": 0.67}, "O4": {"Vzz_1e21_V_per_m2": 2.14, "asymmetry": 0.26, "isotope": "17O", "quadrupole_coupling_size_MHz": 1.32, "highest_NQR_line_MHz": 0.391}, "O5": {"Vzz_1e21_V_per_m2": 3.22, "asymmetry": 0.44, "isotope": "17O", "quadrupole_coupling_size_MHz": 1.99, "highest_NQR_line_MHz": 0.578}, "O6": {"Vzz_1e21_V_per_m2": 3.71, "asymmetry": 0.44, "isotope": "17O", "quadrupole_coupling_size_MHz": 2.3, "highest_NQR_line_MHz": 0.666}}}, "structure": {"cell": {"a": 5.519, "b": 5.634, "c": 7.791, "beta": 89.96}, "sites": [["Na", "2a", 0.2443, 0, 0.5005], ["Nd", "2a", 0.2613, 0.0851, 0.0003], ["Fe", "2a", 0.2495, 0.5385, 0.254], ["W", "2a", 0.2453, 0.5333, 0.7325], ["O", "2a", 0.0355, 0.215, 0.2804], ["O", "2a", 0.0741, 0.2455, 0.7169], ["O", "2a", 0.1616, 0.5104, 0.9974], ["O", "2a", 0.3342, 0.56, 0.5079], ["O", "2a", 0.4448, 0.8009, 0.8063], ["O", "2a", 0.4781, 0.8355, 0.1939]], "relaxed_in": "r²SCAN+U (U = 2.5 eV on Fe and 3 eV on W)", "starting_structure": "a calculated one from the Materials Project"}, "ground_state": {"method": "r²SCAN+U", "program": "our DFT code", "energy_above_hull_meV_per_atom": 0, "magnetic_order_without_4f_moments": "antiferromagnetic"}, "notes_on_the_results": {"notes": ["In 10²¹ V/m², Vzz comes out as −10.4 (asymmetry 0.29) at Nd. That isn't given as a value, since the 4f electrons are frozen as a round shell, which leaves out their own gradient.", "The remaining notes are on the crystal's structure and ground state.", "The lowest calculated mixture of competing phases rests on the fitted energy of Fe, with which that metal's compounds are usually off by 0.1 eV for each of its atoms, and seldom by over 0.3. Alloys and other metal-rich compounds of Fe are left out in r²SCAN+U, and one of them might lower the mixture.", "The electrons with a U may settle in several states, and this is the lowest that a search found in this cell."]}, "run_times": {"this_property": ["Our DFT code, r²SCAN+U single point with electric field gradients (40 atoms, 80 k-points, spin-polarised): 2.1 min on 16 vCPUs (AMD EPYC)."]}}